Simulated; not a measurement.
{"formula": "C6H4ClN3", "space_group": "Fdd2", "property": "electric field gradients and quadrupole couplings", "method": {"name": "r²SCAN+rVV10", "program": "dft", "known_error": "In our tests on 74 crystals, 83 quadrupole couplings of various elements lay typically 10% from the measured ones, and within 25% four times in five, though small ones can be far off."}, "notes": ["The gradients are for atoms at rest. Vzz is the tensor's principal value of largest size. A coupling is the size of eQVzz/h, for the isotope's tabulated quadrupole moment Q (Stone, IAEA, INDC(NDS)-0833, 2021). A site's number counts its element's sites in the structure's order.", "Our tests had no ²H, and no ¹⁴N in a molecule. Where water or a CH₃, NH₃ or NH₄ group turns, a measured coupling is an average, and can be far smaller.", "The remaining notes are on the crystal's structure and ground state.", "In a crystal of molecules, the gap in r²SCAN+rVV10 was typically 35 to 45% narrower than by G₀W₀ in our tests."], "values": {"sites": {"C1": {"Vzz_1e21_V_per_m2": -2.8, "asymmetry": 0.22}, "C2": {"Vzz_1e21_V_per_m2": -2.02, "asymmetry": 0.37}, "C3": {"Vzz_1e21_V_per_m2": 2.93, "asymmetry": 0.13}, "C4": {"Vzz_1e21_V_per_m2": 2.14, "asymmetry": 0.54}, "C5": {"Vzz_1e21_V_per_m2": 3.18, "asymmetry": 0.1}, "C6": {"Vzz_1e21_V_per_m2": 2.77, "asymmetry": 0.33}, "H1": {"Vzz_1e21_V_per_m2": 2.81, "asymmetry": 0.07, "isotope": "2H", "quadrupole_coupling_size_MHz": 0.194, "highest_NQR_line_MHz": 0.149}, "H2": {"Vzz_1e21_V_per_m2": 2.83, "asymmetry": 0.06, "isotope": "2H", "quadrupole_coupling_size_MHz": 0.195, "highest_NQR_line_MHz": 0.149}, "H3": {"Vzz_1e21_V_per_m2": 2.91, "asymmetry": 0.07, "isotope": "2H", "quadrupole_coupling_size_MHz": 0.201, "highest_NQR_line_MHz": 0.154}, "H4": {"Vzz_1e21_V_per_m2": 2.87, "asymmetry": 0.06, "isotope": "2H", "quadrupole_coupling_size_MHz": 0.199, "highest_NQR_line_MHz": 0.152}, "N1": {"Vzz_1e21_V_per_m2": -7.65, "asymmetry": 0.51, "isotope": "14N", "quadrupole_coupling_size_MHz": 3.78, "highest_NQR_line_MHz": 3.32}, "N2": {"Vzz_1e21_V_per_m2": -9.09, "asymmetry": 0.49, "isotope": "14N", "quadrupole_coupling_size_MHz": 4.49, "highest_NQR_line_MHz": 3.92}, "N3": {"Vzz_1e21_V_per_m2": -9.06, "asymmetry": 0.77, "isotope": "14N", "quadrupole_coupling_size_MHz": 4.48, "highest_NQR_line_MHz": 4.22}, "Cl": {"Vzz_1e21_V_per_m2": 56.8, "asymmetry": 0.01, "Vzz_axis": "towards a neighbouring N", "isotope": "35Cl", "quadrupole_coupling_size_MHz": 112, "highest_NQR_line_MHz": 56.1}}}, "structure": {"cell": {"a": 14.272, "b": 22.187, "c": 7.869}, "sites": [["C", "16b", 0.017, 0.1281, 0], ["C", "16b", 0.0323, 0.1895, 0.9671], ["C", "16b", 0.0723, 0.4144, 0.0909], ["C", "16b", 0.0802, 0.0832, 0.9542], ["C", "16b", 0.0892, 0.3528, 0.1245], ["C", "16b", 0.1145, 0.2086, 0.8863], ["H", "16b", 0.0081, 0.4268, 0.0261], ["H", "16b", 0.0368, 0.32, 0.0881], ["H", "16b", 0.0675, 0.0361, 0.9806], ["H", "16b", 0.1234, 0.5057, 0.1084], ["N", "16b", 0.044, 0.2789, 0.525], ["N", "16b", 0.0683, 0.3721, 0.5771], ["N", "16b", 0.1041, 0.3162, 0.591], ["Cl", "16b", 0.1264, 0.4329, 0.6553]], "relaxed_in": "r²SCAN+rVV10", "starting_structure": "a measured one from the Crystallography Open Database"}, "ground_state": {"method": "r²SCAN+rVV10", "program": "dft", "energy_above_hull_meV_per_atom": 465, "magnetic_order": "none"}, "notes_on_the_results": {"notes": ["Among the atoms of Cl, Vzz lies along 4 different directions.", "By Löwdin's projections, Cl's p orbital along the axis of Vzz holds 0.99 electrons, and the two across it 1.96 each on average. These counts move charge from anions to cations, so they compare only between sites with like neighbours, and to about 0.03 electron. In our tests such counts followed large changes of a gradient, but not always those of about 10%.", "The remaining notes are on the crystal's structure and ground state.", "Its volume ends 7% smaller than in the measured structure from which it began. The calculation leaves out thermal and zero-point expansion.", "Another structure of this formula, in space group P2_1/c, made of separate C₆H₄N₃Cl molecules whose atoms are bonded differently, lies 159 meV per atom below the crystal."]}, "run_times": {"this_property": ["r²SCAN+rVV10 single point with electric field gradients (56 atoms, 75 k-points): 49 s on 16 vCPUs (Intel Xeon).", "r²SCAN+rVV10 single point (56 atoms, 75 k-points): 47 s on 16 vCPUs (Intel Xeon).", "Together these used 26 vCPU-minutes."]}}